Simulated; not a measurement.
{"title": "On GaF₃(01-12) at its fivefold site, one Ga atom takes 1 CF₃COO in exchange for the surface's halide", "sort": "ligand exchange", "process": "A model of a step in thermal atomic layer etching. Materials and reagents are varied systematically, so this pair needn't be a known or workable etch.", "surface": "GaF₃(01-12) at its fivefold site. The reacting atom is one of the top Ga atoms, chosen for its low coordination. It starts with 5 F as neighbours, of which no F is terminal.", "notation": "Each energy is that of its equation's right side less the left, so it's negative where energy is released. What isn't in square brackets is a gas.", "series": [{"series": "On fluorides and fluorinated surfaces, a metal atom takes 1 CF₃COO in exchange for the surface's halide", "what_changes": "the surface", "here": "GaF₃(01-12) at its fivefold site"}, {"series": "On GaF₃(01-12) at its fivefold site, one Ga atom takes 1 of an anionic ligand in exchange for the surface's halide", "what_changes": "the ligand", "here": "CF₃COO"}, {"series": "On GaF₃(01-12) at its fivefold site, one Ga atom takes one CF₃COO after another", "what_changes": "their number", "here": 1}], "method": {"slab": "The slab was cut from the crystal, at r²SCAN+rVV10's lattice, as a stoichiometric and nonpolar one whose ending the learned potential PET-MAD chose. Both its sides were relaxed in r²SCAN+rVV10 before its lowest atoms were held. For this record DFT relaxed all but the 56 held atoms of the slab's 192 (Ga₄₈F₁₄₄), in a periodic cell of 14.21 by 14.21 Å at 86° (2.01 nm²) that is 30 Å high.", "dft": "Plane-wave PAW DFT in our DFT code, with a cutoff of 570 eV (around which the plane waves fade out), the Γ point alone, Gaussian smearing of 0.02 eV and a dipole correction. Each gas is one molecule in a box, at the same cutoff. Structures were converged on r²SCAN+rVV10's own forces, to 0.03 eV/Å unless a doubt says otherwise, by our optimiser, in which a learned potential only chooses the next point. Each energy is then a single point with a search for lower electronic states, magnetic ones included. The values in HSE06-D3(BJ), rev-vdW-DF2, RPBE and ωB97M-V are such single points on r²SCAN+rVV10's structures, and not those methods' own minima or saddles. RPBE has no dispersion term, so can put a state that dispersion binds, as it does a large adsorbed molecule, far too high.", "search": "Each changed surface was searched with the potential PET-MAD-S 1.6, learned from r²SCAN without spin, with D3(BJ) added, in 144 to 480 relaxations from random starts, short hot dynamics, ligands placed anew and hops of anions. Only forms in which every ligand is whole and bonded to the reacting atom, and no other metal atom has moved by over 1.6 Å, were counted. Those counts include a deeper search, from new starts and with more moves of anions, for the surface without its Ga atom and 3 F. The vacancy was also searched without the limit on moves. More starts were then made from these states' forms and their relatives' (with other ligands, or more or fewer, on this slab or a like one), and most were first relaxed and ranked with a second learned potential. Such a start led DFT to the given form of [the surface without its Ga atom and 3 F, with its other metal atoms free to change sites]. This record's counts and times leave out that ranking, and the starts that weren't kept. Molecules' shapes and spins were searched with the learned potential OrbMol-v2. DFT relaxed the lowest one or few of each, and its own lowest is given. A lower form may exist.", "crystal": "The bulk crystal is GaF₃ in the space group R-3c, relaxed in r²SCAN+rVV10, with a 5×5×5 mesh of k-points."}, "known_errors": ["This sort missed our check against the temperatures at which chlorosilanes and TiCl₄ begin to etch fluoride powders, which tests only an order. Over 17 cases, the energy of an atom's whole removal from one flat face in r²SCAN+rVV10 put 28 of 38 like pairs (74%) in the measured order, where the mark was 75% and chance gives 50%. Those cases rest on seven slabs, and no other ligand or sort of surface was tested.", "A search with twice the effort and another seed led DFT to a form of one of the changed surfaces over 0.1 eV lower in 11 of 46 repeated cases (by up to 1.33 eV). Those repeats were made without any deeper search. On halides, slabs with 1.5 to 2.1 times the atoms changed 12 cases' energies by 0.076 eV on average (2.1% of their mean size), and by at most 0.22. VASP, on the same structures and where it found the same total moments, changed 26 cases' energies by 0.035 eV on average (1.3% of their mean size), and by at most 0.18. A finer k-mesh changed 24 cases' energies by 0.007 eV on average (0.2% of their mean size), and by at most 0.08.", "With two or more ligands on the atom, one search alone can miss a far lower form. ", "Molecules and crystals passed our check of the changes between like cases, against measured or tabulated enthalpies, which include the vibrations that these energies lack. r²SCAN+rVV10's mean errors, with their shares of the enthalpies' mean size, were 0.17 eV (5%) for 19 sublimations of halides, 0.10 eV (9%) for 13 gaseous dimers and adducts, 0.31 eV (33%) for 9 gas reactions that each exchange two to four F for Cl (half of it from InF₃ alone) and 0.33 eV (35%) for 4 reactions that form gaseous acetylacetonates. In the first two groups its values mostly lie above the enthalpies. On r²SCAN+rVV10's structures the four shares were 4, 8, 50 and 52% in HSE06-D3(BJ); 11, 10, 39 and 46% in rev-vdW-DF2; 43, 42, 41 and 53% in RPBE; 4, 5, 35 and 24% in ωB97M-V.", "Energies are electronic ones, extrapolated to no smearing, with no zero-point, thermal or entropy terms and no spin–orbit coupling. They hold for this slab and coverage, and the slab's size wasn't varied for this case.", "These are differences between minima. No barrier was calculated, nor any decomposition of the ligands, and each gas is the one written molecule, though some would condense or form larger ones."], "values": [{"quantity": "energy to take up the last ligand from its acid", "definition": "[the starting surface] + CF₃COOH → [the surface with 1 CF₃COO on its Ga atom and 1 F fewer] + HF", "eV": {"r²SCAN+rVV10": -1.07, "HSE06-D3(BJ)": -0.98, "rev-vdW-DF2": -0.87, "RPBE": -0.31, "ωB97M-V": -1.07}, "agreement": "The 4 methods with dispersion agree on the sign, and span 0.20 eV, or 19% of r²SCAN+rVV10's value. RPBE, without dispersion, has the same sign as r²SCAN+rVV10."}, {"quantity": "energy for the atom to leave with its ligands", "definition": "[the surface with 1 CF₃COO on its Ga atom and 1 F fewer] → [the surface without its Ga atom and 3 F] + GaF₂(CF₃COO)", "eV": {"r²SCAN+rVV10": 5.48, "HSE06-D3(BJ)": 4.9, "rev-vdW-DF2": 4.34, "RPBE": 2.43, "ωB97M-V": 5.31}, "agreement": "The 4 methods with dispersion agree on the sign, and span 1.14 eV, or 21% of r²SCAN+rVV10's value. RPBE, without dispersion, has the same sign as r²SCAN+rVV10."}, {"quantity": "energy for the atom to leave as its plain halide", "definition": "[the starting surface] → [the surface without its Ga atom and 3 F] + GaF₃", "eV": {"r²SCAN+rVV10": 4.76, "HSE06-D3(BJ)": 4.23, "rev-vdW-DF2": 3.73, "RPBE": 2.28, "ωB97M-V": 4.55}, "agreement": "The 4 methods with dispersion agree on the sign, and span 1.03 eV, or 22% of r²SCAN+rVV10's value. RPBE, without dispersion, has the same sign as r²SCAN+rVV10."}, {"quantity": "energy of the whole removal from this site", "definition": "[the starting surface] + CF₃COOH → [the surface without its Ga atom and 3 F] + GaF₂(CF₃COO) + HF", "eV": {"r²SCAN+rVV10": 4.41, "HSE06-D3(BJ)": 3.92, "rev-vdW-DF2": 3.47, "RPBE": 2.13, "ωB97M-V": 4.23}, "agreement": "The 4 methods with dispersion agree on the sign, and span 0.94 eV, or 21% of r²SCAN+rVV10's value. RPBE, without dispersion, has the same sign as r²SCAN+rVV10."}, {"quantity": "energy of the vacancy's healing", "definition": "[the surface without its Ga atom and 3 F] → [the surface without its Ga atom and 3 F, with its other metal atoms free to change sites]", "eV": {"r²SCAN+rVV10": -1.06, "HSE06-D3(BJ)": -1.05, "rev-vdW-DF2": -1.06, "RPBE": -1.36, "ωB97M-V": -1.1}, "agreement": "The 4 methods with dispersion agree on the sign, and span 0.05 eV, or 5% of r²SCAN+rVV10's value. RPBE, without dispersion, has the same sign as r²SCAN+rVV10."}, {"quantity": "energy of the whole removal from the bulk crystal", "definition": "[one Ga atom's share of the bulk crystal] + CF₃COOH → GaF₂(CF₃COO) + HF", "eV": {"r²SCAN+rVV10": 2.58, "HSE06-D3(BJ)": 2.22, "rev-vdW-DF2": 1.95, "RPBE": 0.99, "ωB97M-V": 2.44}, "agreement": "The 4 methods with dispersion agree on the sign, and span 0.63 eV, or 24% of r²SCAN+rVV10's value. RPBE, without dispersion, has the same sign as r²SCAN+rVV10."}], "notes": ["The energies of leaving and removal are to the vacancy at the atom's own site. Adding the energy of healing gives them once its neighbours have moved."], "states": {"about": "All of these are r²SCAN+rVV10's, unless a key names another method. An atom's number is its place in the cell, and a bonded neighbour is any atom within about 1.3 times the sum of the covalent radii. A slab's gap and edges are those of the whole thin slab at its k-points, surface states and underside included, so they aren't the material's own. Where a molecule has no bound empty level, its LUMO is a state of its box. The dipole is the whole cell's, and is positive where its positive end is on top. Numbers differ from state to state. Positions are those of the reacting atom, its ligands and their bonded neighbours, or of the atoms around a vacancy, with the vacuum along +z.", "each": [{"state": "the starting surface", "formula": "Ga₄₈F₁₄₄", "bonded_neighbours_Å": {"Ga44": "F173 1.83, F96 1.84, F172 1.84, F171 1.85, F175 1.85"}, "bonds_that_tie_it_to_the_surface_Å": {"Ga44": [1.83, 1.84, 1.84, 1.85, 1.85]}, "bader_charges_e": {"Ga44": 2.23}, "gap_eV": {"r²SCAN+rVV10": 4.49, "HSE06-D3(BJ)": 6.03}, "band_edges_from_the_vacuum_eV": {"r²SCAN+rVV10": {"highest_filled": -10.25, "lowest_empty": -5.76}, "HSE06-D3(BJ)": {"highest_filled": -11.43, "lowest_empty": -5.4}}, "dipole_e_Å": 0.0, "positions_Å": "Ga44 1.17 7.77 14.68; F96 -0.48 7.32 15.37; F171 2.97 8.10 14.45; F172 1.01 9.45 15.44; F173 0.60 8.18 12.99; F175 1.55 5.98 14.48"}, {"state": "the surface with 1 CF₃COO on its Ga atom and 1 F fewer", "formula": "Ga₄₈C₂O₂F₁₄₆", "other_starts_relaxed_by_dft_lie_higher_by_eV": [0.27], "bonded_neighbours_Å": {"Ga44": "F172 1.87, F171 1.88, F96 1.89, F173 1.91, F175 1.93, O192 1.94"}, "bonds_that_tie_it_to_the_surface_Å": {"Ga44": [1.87, 1.88, 1.89, 1.91, 1.93]}, "ligands'_bonds_to_metal_atoms_Å": ["CF₃COO: O192–Ga44 1.94, O198–Ga45 1.90"], "rise_from_its_starting_place_Å": 0.19, "bader_charges_e": {"Ga44": 2.23, "O192": -1.22, "O198": -1.24, "sum over the ligands": -0.65}, "gap_eV": {"r²SCAN+rVV10": 4.42, "HSE06-D3(BJ)": 5.77}, "band_edges_from_the_vacuum_eV": {"r²SCAN+rVV10": {"highest_filled": -9.9, "lowest_empty": -5.48}, "HSE06-D3(BJ)": {"highest_filled": -10.89, "lowest_empty": -5.12}}, "dipole_e_Å": 0.32, "positions_Å": "Ga44 1.24 7.69 14.87; Ga45 1.03 4.22 15.00; F96 -0.55 7.26 15.28; F171 3.01 8.09 14.41; F172 0.98 9.47 15.39; F173 0.68 8.10 13.09; F175 1.54 5.88 14.26; O192 1.66 7.08 16.66; C193 1.36 6.01 17.23; C194 1.61 5.98 18.76; F195 0.66 5.28 19.37; F196 2.79 5.37 18.96; F197 1.65 7.20 19.27; O198 0.92 4.93 16.75"}, {"state": "CF₃COOH", "formula": "C₂HO₂F₃", "bonded_neighbours_Å": {"H1": "O2 0.97"}, "bader_charges_e": {"H1": 0.61, "O8": -1.18}}, {"state": "HF", "formula": "HF", "bonded_neighbours_Å": {"H1": "F2 0.92"}, "bader_charges_e": {"H1": 0.72, "F2": -0.72}}, {"state": "the surface without its Ga atom and 3 F", "formula": "Ga₄₇F₁₄₁", "other_starts_relaxed_by_dft_lie_higher_by_eV": [0.08, 0.1, 0.12, 0.19], "bonded_neighbours_Å": {"F170": "Ga40 1.77", "F172": "Ga44 1.72", "F95": "Ga15 1.73", "Ga47": "F180 1.72, F158 1.84, F173 1.89, F166 1.92, F76 1.93", "Ga44": "F172 1.72, F168 1.85, F169 1.89, F98 1.91, F171 1.92", "Ga45": "F179 1.72, F140 1.83, F127 1.86, F148 1.94, F167 1.97", "Ga31": "F174 1.86, F138 1.87, F141 1.90, F139 1.91, F137 1.92, F140 1.94"}, "gap_eV": {"r²SCAN+rVV10": 4.33, "HSE06-D3(BJ)": 5.87}, "dipole_e_Å": 0.64, "positions_Å": "Ga31 8.52 7.81 14.83; Ga44 1.09 4.17 14.93; Ga45 5.00 7.67 15.12; Ga47 1.45 11.27 14.92; F95 12.64 7.85 16.36; F170 0.66 8.26 12.97; F172 1.39 5.84 15.25"}, {"state": "GaF₂(CF₃COO)", "formula": "GaC₂O₂F₅", "bonded_neighbours_Å": {"Ga1": "F2 1.72, F3 1.72, O4 1.98, O10 1.99, C5 2.29"}, "bader_charges_e": {"Ga1": 2.04, "F2": -0.7, "F3": -0.7, "O4": -1.19, "O10": -1.19}, "homo_lumo_gap_eV": {"r²SCAN+rVV10": 6.2, "HSE06-D3(BJ)": 7.67}, "positions_Å": "Ga1 7.89 6.81 7.64; F2 8.89 6.04 6.47; F3 6.18 6.72 7.62; O4 8.58 8.58 8.23; C5 8.90 8.01 9.31; C6 9.60 8.84 10.41; F7 9.67 8.16 11.54; F8 10.83 9.13 10.00; F9 8.93 9.97 10.62; O10 8.66 6.79 9.48"}, {"state": "GaF₃", "formula": "GaF₃", "bonded_neighbours_Å": {"Ga1": "F4 1.72, F2 1.72, F3 1.72"}, "bader_charges_e": {"Ga1": 2.07, "F4": -0.69}}, {"state": "the surface without its Ga atom and 3 F, with its other metal atoms free to change sites", "formula": "Ga₄₇F₁₄₁", "other_starts_relaxed_by_dft_lie_higher_by_eV": [0.74, 0.94, 0.95, 1.15, 1.26], "bonded_neighbours_Å": {"F172": "Ga45 1.95, Ga44 1.96", "Ga45": "F95 1.85, F170 1.86, F169 1.90, F172 1.95, F97 1.98, F96 1.99", "F169": "Ga45 1.90, Ga47 1.97", "F170": "Ga45 1.86, Ga40 1.89", "F95": "Ga45 1.85, Ga15 1.92", "Ga15": "F174 1.71, F179 1.89, F99 1.90, F177 1.91, F95 1.92", "Ga31": "F139 1.72, F138 1.84, F137 1.90, F166 1.91, F127 2.01", "Ga16": "F102 1.85, F101 1.87, F100 1.89, F177 1.90, F99 1.91, F98 1.93"}, "gap_eV": {"r²SCAN+rVV10": 4.44, "HSE06-D3(BJ)": 5.98}, "dipole_e_Å": 0.3}]}, "run_times": ["r²SCAN+rVV10 relaxation in our DFT code, with the learned potential PET-MAD choosing the steps, 14 runs (188 to 198 atoms): 59 to 538 s each on 16 vCPUs (AMD EPYC, AMD EPYC 9755, Intel Xeon).", "r²SCAN+rVV10 single point in our DFT code, with a search for lower electronic states, 14 runs (188 to 198 atoms): 98 to 260 s each on 16 vCPUs (AMD EPYC, AMD EPYC 9755, Intel Xeon 6975P-C).", "search for low forms with the learned potential PET-MAD and D3(BJ), 5 runs (188 to 198 atoms): 1,900 to 4,671 s each on 16 vCPUs (AMD EPYC, Intel Xeon).", "search for low forms with the learned potential PET-MAD and D3(BJ) (192 atoms): 2,441 s on 32 vCPUs (Intel Xeon).", "rev-vdW-DF2 single point in our DFT code, with a search for lower electronic states, 4 runs (188 to 198 atoms): 71 to 229 s each on 16 vCPUs (AMD EPYC, AMD EPYC 9755).", "RPBE single point in our DFT code, with a search for lower electronic states, 4 runs (188 to 198 atoms): 50 to 219 s each on 16 vCPUs (AMD EPYC, AMD EPYC 9755).", "HSE06-D3(BJ) single point in our DFT code, with a search for lower electronic states, 2 runs (188 to 192 atoms): 20 to 21 s each on one H200.", "ωB97M-V single point in our DFT code, with a search for lower electronic states (192 atoms): 58 s on one H200.", "HSE06-D3(BJ) single point in our DFT code, with a search for lower electronic states (198 atoms): 838 s on 16 vCPUs (Intel Xeon).", "a run of our DFT code that needed more memory (198 atoms): 2,007 s on 16 vCPUs (Intel Xeon).", "ωB97M-V single point in our DFT code, with a search for lower electronic states, 3 runs (188 to 198 atoms): 59 to 68 s each on one H100.", "search for a molecule's low forms with the learned potential OrbMol-v2, 4 runs (2 to 10 atoms): 16 to 22 s each on 8 vCPUs (AMD EPYC).", "r²SCAN+rVV10 relaxation of a molecule in our DFT code, with the learned potential OrbMol-v2 choosing the steps, 4 runs (2 to 10 atoms): 12 to 35 s each on 16 vCPUs (AMD EPYC).", "r²SCAN+rVV10 single point of a molecule in our DFT code, with a search for lower electronic states, 3 runs (2 to 8 atoms): 29 to 38 s each on 8 vCPUs (AMD EPYC).", "rev-vdW-DF2 single point of a molecule in our DFT code, with a search for lower electronic states, 3 runs (2 to 8 atoms): 18 to 27 s each on 8 vCPUs (AMD EPYC).", "RPBE single point of a molecule in our DFT code, with a search for lower electronic states, 3 runs (2 to 8 atoms): 9 to 14 s each on 8 vCPUs (AMD EPYC).", "HSE06-D3(BJ) single point of a molecule in our DFT code, with a search for lower electronic states (8 atoms): 15 s on one H200.", "ωB97M-V single point of a molecule in our DFT code, with a search for lower electronic states (8 atoms): 19 s on one H200.", "HSE06-D3(BJ) single point of a molecule in our DFT code, with a search for lower electronic states, 2 runs (2 to 4 atoms): 19 to 23 s each on 8 vCPUs (AMD EPYC).", "ωB97M-V single point of a molecule in our DFT code, with a search for lower electronic states, 2 runs (2 to 4 atoms): 61 to 66 s each on 8 vCPUs (AMD EPYC).", "r²SCAN+rVV10 single point of a molecule in our DFT code, with a search for lower electronic states (10 atoms): 53 s on 16 vCPUs (Intel Xeon).", "rev-vdW-DF2 single point of a molecule in our DFT code, with a search for lower electronic states (10 atoms): 53 s on 16 vCPUs (Intel Xeon).", "RPBE single point of a molecule in our DFT code, with a search for lower electronic states (10 atoms): 32 s on 16 vCPUs (Intel Xeon).", "HSE06-D3(BJ) single point of a molecule in our DFT code, with a search for lower electronic states (10 atoms): 49 s on 16 vCPUs (Intel Xeon).", "ωB97M-V single point of a molecule in our DFT code, with a search for lower electronic states (10 atoms): 124 s on 16 vCPUs (Intel Xeon).", "HSE06-D3(BJ) single point in our DFT code, with a search for lower electronic states (188 atoms): 21 s on one H100.", "r²SCAN+rVV10 single point of the bulk crystal in our DFT code, with a search for lower electronic states (8 atoms): 5 s on 16 vCPUs (AMD EPYC).", "rev-vdW-DF2 single point of the bulk crystal in our DFT code, with a search for lower electronic states (8 atoms): 5 s on 16 vCPUs (AMD EPYC).", "RPBE single point of the bulk crystal in our DFT code, with a search for lower electronic states (8 atoms): 4 s on 16 vCPUs (AMD EPYC).", "HSE06-D3(BJ) single point of the bulk crystal in our DFT code, with a search for lower electronic states (8 atoms): 56 s on 16 vCPUs (AMD EPYC).", "ωB97M-V single point of the bulk crystal in our DFT code, with a search for lower electronic states (8 atoms): 18 s on one H200."]}